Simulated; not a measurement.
{"film": "amorphous In–Ga–Zn oxide (In:Ga:Zn = 3:1:2)", "atoms_in_a_cell": {"In": 36, "Ga": 12, "Zn": 24, "O": 96}, "method": "Plane-wave PAW calculations in our DFT code, on periodic amorphous cells of about 72 metal atoms, which a learned potential quenched and r²SCAN relaxed. The other methods are single points there, and the nuclei are at rest. DD-PBE0 has 1/ε∞ of exact exchange, and HISS is a double range-separated hybrid. DD-RSH-CAM has Thomas and Fermi's range here, counting the d shells, which isn't fitted to ε(q) as the published method's is. In the gaps that share is 0.26 and that range 1.28 Å⁻¹, while for ε∞ DD-PBE0's share is 1.11 over r²SCAN's ε∞ of the cell. The structures are from the one k-point (¼, ¼, ¼), and the levels and masses from a 2×2×2 mesh that includes Γ. Permittivities are by perturbation theory, with the field on a shifted 2×2×2 mesh. The middle of the smooth cutoff is at 540 eV, or 510 in the hybrids and 570 in TASK, and the ageing's trials were at 330.", "film's_making": "The film is modelled by 7 cubic, periodic and stoichiometric cells of 168 atoms, with no surface and no hydrogen of their own. A learned potential cooled each from a melt, at 10 K/ps from 1,900 to 700 K, at no pressure. 1 more of this film's cells was dropped for beginning to crystallise. r²SCAN relaxed the cells to zero pressure, though a cube keeps a shear stress of about 1 GPa, and aged them: it put a vacancy (neutral, and +2) or a proton at each O, or a hydride beside each metal atom, relaxed, undid that and relaxed again, and kept any form that was over 0.04 eV lower with no O–O or metal–metal bond. A wider search can still find lower ones. A sputtered or ALD film isn't made so, and its structure may differ.", "definitions": "The gap is from the highest filled level to the lowest empty one. The former is a localised tail state, so it isn't a Tauc gap. An edge's zero is the electrostatic potential within 0.5 Å of the O nuclei, less the free atom's, as a mean. It depends on the PAW datasets, so only changes between films in one method mean anything. Those aren't band offsets, since the zero moves with O's neighbours, as a core level does. The mass is the mean of three at the conduction band's minimum, with no carriers. The ions' part is harmonic and at fixed strain, and one soft mode can raise it greatly, so a film's is its cells' median. A metal atom is bonded to each O within 2.65 Å for In, 2.4 for Ga and 2.5 for Zn. The number of atoms that a state is spread over is the inverse of the sum of their shares' squares. Bragg strength is the mean of the three largest |⟨exp(ik·r)⟩|², and crystal-like atoms are counted by Steinhardt's q₆, each for the more ordered of the cations and the anions. A cell that passed 0.35 or 25% was dropped.", "known_errors": "In one cell of InGaZnO₄, Γ alone gave gaps within 0.05 eV (1.1%) of this mesh's in r²SCAN, TASK, HSE06, PBE0, DD-RSH-CAM and G₀W₀, and finer meshes raised r²SCAN's ε∞ by 0.4%. G₀W₀'s gap there, at Γ, was 21% wider from HSE06 than from r²SCAN. Before any ageing, eight cells of InGaZnO₄ that were three times as large had mean gaps at Γ 11 ± 4% narrower in r²SCAN and 7 ± 2% in HSE06 than eight of this size (with standard errors). So the gap isn't converged in size, probably since a larger cell holds a deeper tail state. In r²SCAN those cells were 1.3 ± 0.8% denser, and their mean bonds 0.1 to 0.2% longer. For ten cells drawn at random across the films, r²SCAN in VASP (at 600 eV, with its own PAW datasets) gave gaps at Γ 1.2 to 2.7% narrower than our DFT code's, and pressures of 0.8 to 1.1 GPa, which our DFT code's stiffnesses turn into 0.8 to 1.2% more volume. With harder datasets, at 750 eV and Γ alone, one of them had −0.6 GPa.", "lab_check": "Against measured films, r²SCAN's densities of InGaZnO₄, In₂O₃ and Ga₂O₃ were 2.3% off and the peaks of six bond lengths 0.9% (root mean squares), within our bars of 5 and 2%. Ten measured gaps, of eight compositions from In:Ga:Zn 1:0:1 to Ga₂O₃, were compared with the nearest of ours. On average HSE06's were 21% too narrow, which misses our bar of 15%, r²SCAN's 56%, TASK's 25% and those of G₀W₀ on r²SCAN 6%, while HISS's were 8% too wide, DD-PBE0's 9% and DD-RSH-CAM's 34%. A measured gap is an extrapolated onset, which leaves out the tail states that set these. HSE06's changes with composition were off by 18% of the measured changes (0.14 eV), within our bar of 50%. With no bar set, for InGaZnO₄ and Ga₂O₃ the root of DD-PBE0's ε∞ was 3 to 5% under the refractive index at 620 to 980 nm, and that ε∞ with the ions' part was 1 and 10% over the static permittivity. The masses and edges weren't checked.", "cell": 5, "structure_in_r²SCAN": {"cube's_side_Å": 13.0138, "positions_Å": ["In 12.303 4.594 12.060", "In 11.182 4.926 9.013", "In 2.839 10.668 4.312", "In 0.226 11.212 8.615", "In 2.035 4.197 8.686", "In 5.406 9.382 10.293", "In 9.692 4.124 3.880", "In 5.351 4.239 0.423", "In 11.061 0.953 3.673", "In 8.029 0.814 4.642", "In 5.440 9.049 2.252", "In 1.360 10.047 0.943", "In 3.961 7.702 12.847", "In 8.013 5.068 8.526", "In 7.628 12.414 7.490", "In 12.097 9.806 11.308", "In 4.334 0.812 4.708", "In 8.340 7.202 3.213", "In 10.502 6.362 6.045", "In 1.587 6.043 4.427", "In 1.425 12.661 11.555", "In 6.360 10.594 4.794", "In 9.687 10.179 5.434", "In 8.747 9.394 10.452", "In 2.734 3.284 2.331", "In 10.372 6.984 11.306", "In 1.098 6.406 1.303", "In 6.282 3.019 3.296", "In 11.213 0.249 6.626", "In 4.202 11.127 7.437", "In 8.611 4.317 0.299", "In 12.038 8.595 3.446", "In 4.415 8.083 5.865", "In 12.667 3.371 6.023", "In 5.874 2.643 7.096", "In 11.269 1.428 11.888", "Ga 1.645 0.234 6.491", "Ga 3.788 1.492 12.441", "Ga 4.658 6.074 3.239", "Ga 12.708 1.979 9.227", "Ga 7.540 8.634 7.483", "Ga 9.242 12.603 1.226", "Ga 8.513 1.979 10.254", "Ga 2.414 9.875 10.578", "Ga 4.449 11.268 12.699", "Ga 12.367 3.278 1.825", "Ga 1.020 9.073 6.194", "Ga 0.385 6.509 7.692", "Zn 7.397 12.108 11.677", "Zn 10.208 9.049 0.686", "Zn 9.636 2.671 7.253", "Zn 7.307 7.503 13.007", "Zn 5.051 5.433 7.903", "Zn 7.142 5.875 5.651", "Zn 5.910 6.028 11.101", "Zn 8.210 10.093 2.418", "Zn 6.146 12.734 1.867", "Zn 2.713 4.519 12.001", "Zn 0.870 7.031 10.845", "Zn 3.242 7.707 8.980", "Zn 3.023 1.196 9.015", "Zn 1.127 1.081 3.822", "Zn 2.828 12.916 1.666", "Zn 11.024 8.800 8.058", "Zn 5.426 0.180 9.870", "Zn 12.063 11.888 1.219", "Zn 10.087 12.264 9.740", "Zn 10.782 6.128 1.503", "Zn 7.087 1.738 12.688", "Zn 12.851 11.426 4.120", "Zn 3.135 3.446 5.774", "Zn 4.996 3.266 10.161", "O 6.152 0.862 3.443", "O 1.109 7.227 6.183", "O 3.169 1.279 2.984", "O 9.836 1.504 5.590", "O 1.452 4.221 5.328", "O 4.941 2.815 5.122", "O 5.941 7.873 11.653", "O 12.643 12.906 2.805", "O 5.394 2.532 11.989", "O 8.902 8.270 12.224", "O 9.391 5.665 9.947", "O 8.197 9.255 4.202", "O 12.588 1.460 5.138", "O 2.524 1.586 5.624", "O 4.580 9.340 4.122", "O 6.044 4.910 9.605", "O 2.412 5.337 2.536", "O 9.561 10.765 1.326", "O 4.581 7.240 7.746", "O 3.407 8.256 10.884", "O 0.083 12.818 7.391", "O 9.623 12.554 7.875", "O 10.358 5.379 12.700", "O 6.443 10.964 2.686", "O 0.091 4.660 7.793", "O 3.362 3.180 0.358", "O 6.339 6.530 4.029", "O 0.373 7.108 3.141", "O 7.154 0.759 10.648", "O 4.960 1.866 8.784", "O 8.943 11.307 10.986", "O 4.283 5.664 12.288", "O 0.807 8.921 10.518", "O 3.610 0.550 10.807", "O 3.642 6.501 4.733", "O 12.902 0.792 10.650", "O 7.388 8.346 1.726", "O 1.740 11.468 9.888", "O 7.860 6.870 7.233", "O 2.617 11.106 2.267", "O 4.656 12.907 0.558", "O 10.607 8.665 9.963", "O 1.398 2.176 8.494", "O 1.983 8.127 0.567", "O 8.012 3.003 4.328", "O 7.579 12.959 0.477", "O 11.648 11.187 9.861", "O 8.730 2.687 11.997", "O 6.084 9.384 6.528", "O 5.912 11.861 8.452", "O 8.219 2.830 8.651", "O 2.861 9.626 6.300", "O 2.930 12.722 7.694", "O 11.588 6.902 7.774", "O 12.162 6.108 10.547", "O 10.945 8.379 5.222", "O 7.010 5.539 12.761", "O 11.639 8.301 12.643", "O 10.122 1.105 10.235", "O 9.075 5.273 2.163", "O 8.003 11.717 5.498", "O 0.803 2.691 2.710", "O 9.864 4.647 7.356", "O 11.592 2.191 7.699", "O 2.707 10.845 12.220", "O 1.183 5.643 12.277", "O 10.774 0.113 0.404", "O 4.742 9.642 0.451", "O 9.225 0.187 2.984", "O 6.986 3.080 1.243", "O 9.231 9.472 7.361", "O 6.847 0.991 6.396", "O 11.133 11.683 5.120", "O 11.979 3.386 10.264", "O 8.929 5.951 4.780", "O 3.762 9.808 9.032", "O 1.556 12.273 4.870", "O 2.138 0.770 0.101", "O 3.078 3.676 10.365", "O 6.591 4.563 6.944", "O 4.570 11.814 5.310", "O 12.862 9.516 7.520", "O 0.755 9.682 4.502", "O 10.829 2.801 2.701", "O 11.428 4.731 4.997", "O 4.819 4.299 2.575", "O 1.710 6.471 9.014", "O 12.251 2.779 0.048", "O 12.549 10.143 2.121", "O 10.317 7.835 2.299", "O 0.086 11.240 12.654", "O 12.428 5.101 1.376", "O 7.147 8.993 9.258", "O 5.654 11.245 11.282", "O 3.709 4.135 7.473", "O 4.660 7.174 1.782"], "greatest_shear_stress_from_being_held_cubic_GPa": 1.0}, "network_in_r²SCAN": {"percent_of_atoms_by_their_number_of_bonds": {"In": {"4": 11, "5": 56, "6": 33}, "Ga": {"4": 83, "5": 17}, "Zn": {"4": 83, "5": 12, "6": 4}, "O": {"3": 47, "4": 53}}, "bonds'_quartiles_Å": {"In–O": [2.093, 2.138, 2.218], "Ga–O": [1.841, 1.864, 1.895], "Zn–O": [1.943, 1.993, 2.028]}, "percent_of_linked_polyhedra_that_share": {"a corner": 80, "an edge": 20, "a face": 0}, "radius_of_a_cell's_widest_void_to_the_nuclei_Å": 2.5, "Bragg_strength": 0.2, "percent_of_crystal-like_atoms": 1, "mean_Bader_charges_e": {"In": 1.93, "Ga": 1.94, "Zn": 1.31, "O": -1.29}}, "edge_states_in_HSE06": {"highest_filled": {"atoms_that_it_is_spread_over": 21, "percent_on": {"In": 3, "Ga": 1, "Zn": 11, "O": 85}}, "lowest_empty": {"atoms_that_it_is_spread_over": 151, "percent_on": {"In": 30, "Ga": 6, "Zn": 13, "O": 51}}}, "warnings_on_these_values": ["permittivities: soft_polar_mode"], "values": {"gap, in eV": {"r²SCAN": 1.22, "TASK": 2.16, "HSE06": 2.31, "HISS": 3.22, "DD-PBE0": 3.1, "DD-RSH-CAM": 3.91, "G₀W₀ on r²SCAN": 2.68}, "valence edge against a reference at the O atoms, in eV": {"r²SCAN": -10.28, "TASK": -10.81, "HSE06": -11.11, "HISS": -12.13, "DD-PBE0": -11.59, "DD-RSH-CAM": -12.44}, "conduction edge against a reference at the O atoms, in eV": {"r²SCAN": -9.06, "TASK": -8.64, "HSE06": -8.79, "HISS": -8.91, "DD-PBE0": -8.49, "DD-RSH-CAM": -8.52}, "electron's effective mass, in m₀": {"r²SCAN": 0.214, "TASK": 0.271, "HSE06": 0.243}, "optical permittivity ε∞": {"r²SCAN": 4.23, "DD-PBE0": 3.78}, "ions' part of the static permittivity": {"r²SCAN": 9.3}, "density, in g/cm³": {"r²SCAN": 6.08}, "mean In–O bond, in Å": {"r²SCAN": 2.161}, "mean Ga–O bond, in Å": {"r²SCAN": 1.877}, "mean Zn–O bond, in Å": {"r²SCAN": 2.005}, "mean number of bonds of In": {"r²SCAN": 5.22}, "mean number of bonds of Ga": {"r²SCAN": 4.17}, "mean number of bonds of Zn": {"r²SCAN": 4.21}, "mean number of bonds of O": {"r²SCAN": 3.53}}, "ageing_in_r²SCAN": {"trials": 360, "of_which_lowered_the_cell": 0, "lower_forms_taken": 0, "each_cell's_fall_in_energy_eV": [0.0], "like_trials_afterwards_at_random_sites": 24, "falls_of_over_0.04_eV_in_those": []}, "note_on_the_runs": "A run of the ageing, or of its test, holds dozens to hundreds of relaxations, of which only the longest gives the steps and atoms below. A figure in a warning there is one run's.", "run_times": ["anneals by molecular dynamics, and relaxations with a learned potential, and not DFT, 7 runs (168 atoms): 125 to 1,118 s each on one shared H100.", "r²SCAN relaxation of the atoms and the volume, in our DFT code (168 atoms): 10 s on one H200.", "r²SCAN relaxations that age the cell, in our DFT code, 2 runs (167 to 169 atoms): 114 to 1,213 s each on one H200.", "permittivities by perturbation theory, in r²SCAN and then DD-PBE0, in our DFT code (168 atoms): 184 s on one H200.", "single points in r²SCAN, TASK, HSE06, HISS, DD-PBE0, DD-RSH-CAM, with the search for lower states, in our DFT code (168 atoms): 202 s on one H200.", "G₀W₀ on r²SCAN, in our DFT code (168 atoms): 40 s on one H200.", "effective masses by perturbation theory, in r²SCAN, TASK and HSE06, in our DFT code (168 atoms): 27 s on one H200.", "r²SCAN relaxations that test the cell's ageing, in our DFT code (167 atoms): 91 s on one H200."]}